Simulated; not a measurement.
{"formula": "C12H36GaI3O6S6", "space_group": "R-3", "property": "Bader charges", "method": {"name": "r²SCAN+rVV10, with Bader's analysis of the density", "program": "our DFT code", "known_error": "In our tests on over 100 crystals, our DFT code's and VASP's mean charges of an element differed by 0.01 e in the median, and by about 0.3 e at most, in perchlorates, where our DFT code's match a calculation with all the electrons."}, "notes": ["A Bader charge is not an oxidation state: in a salt it's usually smaller, and in an alloy it also counts how the atoms share the space.", "Our own script averages the atoms' charges, and gives any maximum of the density on a bond between two like atoms of a non-metal or metalloid to those atoms.", "The values leave out spin–orbit coupling.", "The remaining notes are on the crystal's structure and ground state.", "In a crystal of molecules, the gap in r²SCAN+rVV10 was typically 35 to 45% narrower than by G₀W₀ in our tests.", "With spin–orbit coupling a gap in r²SCAN+rVV10 is usually too narrow, so it needn't be nearer the real one than the gap without."], "caution": "The crystal's structure or ground state is in some doubt; see the notes after the results.", "structure": {"cell": {"a": 11.132, "c": 20.486}, "sites": [["Ga", "3a", 0, 0, 0], ["H", "18f", -0.0003, 0.2197, 0.1844], ["H", "18f", 0.0379, 0.7434, 0.6914], ["H", "18f", 0.049, 0.427, 0.4732], ["H", "18f", 0.0327, 0.2103, 0.3755], ["H", "18f", 0.0575, 0.6382, 0.971], ["H", "18f", 0.0154, 0.75, 0.5016], ["C", "18f", 0.0015, 0.2836, 0.3582], ["C", "18f", 0.0066, 0.2966, 0.1493], ["O", "18f", 0.0434, 0.8787, 0.9465], ["S", "18f", 0.066, 0.4715, 0.7422], ["I", "3b", 0, 0, 0.5], ["I", "6c", 0, 0, 0.2516]], "relaxed_in": "r²SCAN+rVV10", "starting_structure": "a calculated one from the Materials Cloud three-dimensional crystals database, as copied in the data set Massive Atomic Diversity"}, "values": {"mean_charges_e": {"Ga": 2.08, "H": 0.1, "C": -0.23, "O": -1.32, "S": 1.2, "I": -0.73}, "mean_basin_volumes_Å3": {"Ga": 6.9, "H": 6.2, "C": 11.2, "O": 15.2, "S": 16.8, "I": 55.2}}, "ground_state": {"method": "r²SCAN+rVV10", "program": "our DFT code", "energy_above_hull_meV_per_atom": 117, "magnetic_order": "none"}, "notes_on_the_results": {"notes": ["The remaining notes are on the crystal's structure and ground state.", "The crystal's relaxation moved far from the starting structure."]}, "run_times": {"this_property": ["Our DFT code, r²SCAN+rVV10 single point with Bader charges (64 atoms, 4×4×4 k-mesh): 38 s on 16 vCPUs (Intel Xeon)."]}}